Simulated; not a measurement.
{"formula": "Hf4W2Al3C3", "space_group": "C2/c", "property": "relaxed structure and formation energy", "method": {"name": "r²SCAN", "program": "dft", "known_error": "On alloys and other crystals with few anions or none in our tests, it missed measured formation enthalpies by 0.05 eV per atom and volumes by 1.5% on average. Its competing phases and elements may have used any of our builds. Put on one zero, their energies agreed within 0.13 meV per atom in nine of ten, but about one magnetic run in fifty ended in another state."}, "notes": ["A learned potential took the relaxation's first steps, and DFT finished it. No distortion of lower symmetry was looked for, except any that an order of spins or orbitals brings, so the crystal may be unstable against one.", "The values with spin–orbit coupling rest on a further run, with no atom moved. All the others leave it out.", "The hull is built from a list of measured and predicted phases of these elements, in the same method. Most of those were relaxed by a learned potential and then loosely by DFT, which in a few left the potential's cell as it was.", "In our tests the cohesive energies of 22 transition metals missed by 0.4 eV per atom on average, and a compound carries its elements' errors in proportion.", "The states at the Fermi level are averaged over about 0.1 eV.", "A label such as Hf1 counts that element's sites, in the structure's order.", "The formation energy is relative to hcp Hf, bcc W, fcc Al and graphite.", "Our list of phases has no other structure of this formula, so none was compared."], "values": {"formation_energy_eV_per_atom": -0.604, "energy_above_hull_meV_per_atom": 92, "cohesive_energy_eV_per_atom": 6.85, "band_gap_eV": 0.0, "states_at_fermi_level_per_eV_per_atom": 0.29, "unenhanced_sommerfeld_coefficient_mJ_per_K2_per_mol_of_atoms": 0.69, "density_g_per_cm3": 11.07, "volume_Å3_per_atom": 14.98, "magnetic_order": "none", "formation_energy_with_spin_orbit_eV_per_atom": -0.603, "band_gap_with_spin_orbit_eV": 0.0, "states_at_fermi_level_with_spin_orbit_per_eV_per_atom": 0.29, "dimensions_of_bonding": 3, "is_polar": false, "nearest_neighbours_Å": {"W–C": 2.12, "Hf–C": 2.25, "Al–Al": 2.74}, "neighbours": {"Hf1 and Hf2": "3 C at 2.25 to 2.26 Å, 3 Al at 2.90 to 2.92 Å, 4 W at 3.05 to 3.21 Å and 5 Hf at 3.14 to 3.20 Å", "W": "3 C (1 at 2.12 and 2 at 2.14 Å), 3 Al (1 at 2.81 and 2 at 2.83 Å), 1 W at 2.95 Å and 8 Hf at 3.05 to 3.21 Å", "Al1 and Al2": "2 Al at 2.74 Å, 2 W at 2.81 to 2.83 Å and 4 Hf at 2.90 to 2.92 Å", "C1": "2 W at 2.12 Å and 4 Hf at 2.26 Å [CW₂Hf₄ octahedron]", "C2": "2 W at 2.14 Å and 4 Hf at 2.25 Å [CW₂Hf₄ octahedron, angles 87 to 94°]"}, "lowest_mixture_of_other_formulas": [{"formula": "HfC", "space_group": "Fm-3m", "share_of_atoms": 0.5, "formation_energy_eV_per_atom": -1.086, "structure_is_from": "the Materials Project"}, {"formula": "HfAl2", "space_group": "P6_3/mmc", "share_of_atoms": 0.25, "formation_energy_eV_per_atom": -0.512, "structure_is_from": "the Materials Project"}, {"formula": "W3Al", "space_group": "Pm-3n", "share_of_atoms": 0.206, "formation_energy_eV_per_atom": -0.082, "structure_is_by_analogy": true}, {"formula": "W3Al8", "space_group": "C2/m", "share_of_atoms": 0.044, "formation_energy_eV_per_atom": -0.2, "structure_is_by_analogy": true}], "energy_above_that_mixture_meV_per_atom": 92}, "structure": {"cell": {"a": 9.469, "b": 5.477, "c": 14.226, "beta": 102.92}, "sites": [["Hf", "8f", 0.1146, 0.0803, 0.0947], ["Hf", "8f", 0.217, 0.086, 0.4053], ["W", "8f", 0.0591, 0.4138, 0.9185], ["Al", "4e", 0, 0.872, 0.25], ["Al", "8f", 0.1446, 0.4398, 0.249], ["C", "4c", 0.25, 0.25, 0], ["C", "8f", 0.0821, 0.2537, 0.5]], "relaxed_in": "r²SCAN", "before_relaxation": {"source": "a calculated one from the Open Quantum Materials Database", "space_group": "C2/c", "cell": {"a": 9.503, "b": 5.499, "c": 14.285, "beta": 102.92}, "sites": [["Hf", "8f", 0.1146, 0.08, 0.0943], ["Hf", "8f", 0.2171, 0.0856, 0.4058], ["W", "8f", 0.0589, 0.4143, 0.9185], ["Al", "4e", 0, 0.8721, 0.25], ["Al", "8f", 0.1453, 0.4375, 0.2489], ["C", "4c", 0.25, 0.25, 0], ["C", "8f", 0.0822, 0.2531, 0.5]]}}, "notes_on_the_results": {"notes": ["Through its 3 C, each Hf shares edges with 2 Hf and 1 W, and corners with 5 Hf (Hf–C–Hf 89 to 180°) and 4 W. Through its 3 C, W shares edges with 2 Hf and 1 W, and corners with 8 Hf and 1 W (W–C–W 180°). That count leaves out Al.", "No lower state came from starting with parallel or opposed spins."]}, "run_times": {"relaxation_and_ground_state": ["The learned potential PET-MAD, first guess at the structure, which DFT may not use (24 atoms): 18 s on 4 vCPUs (Intel Xeon).", "r²SCAN single point, 12 runs: from 9 s (24 atoms, 90 k-points, spin-polarised, light settings) to 59 s (24 atoms, 243 k-points) on 16 vCPUs, summing to 4.9 min.", "r²SCAN relaxation (24 atoms, 120 k-points, 6 steps): 37 s on 16 vCPUs (Intel Xeon).", "r²SCAN single point with band energies (24 atoms, 147 k-points, bands at 164 k-points): 68 s on 16 vCPUs (Intel Xeon).", "r²SCAN single point with density of states (24 atoms, 54 k-points, 432-point k-mesh for the density of states): 35 s on 16 vCPUs (Intel Xeon).", "r²SCAN+SOC single point with density of states (24 atoms, 54 k-points, 432-point k-mesh for the density of states): 2.2 min on 16 vCPUs (Intel Xeon).", "Together these used 2.5 vCPU-hours."]}}